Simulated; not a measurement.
{"formula": "Li3OsCl8", "space_group": "C222", "property": "orbital make-up of the electronic states", "method": {"name": "r²SCAN, with Löwdin's projections of the states", "program": "our DFT code", "known_error": "In our tests on 61 crystals, our DFT code and VASP agreed within 0.05 eV on a centre and 1 point on a share nine times in ten, but another choice of orbitals often changes a share by 10 to 60% of itself, and typically moves a centre by 0.1 eV, or by 0.3 for an early metal's d and 0.7 for a metal's p."}, "notes": ["Our DFT code projects the states on free atoms' orbitals, made orthogonal by Löwdin's method, and our own script averages over energy, so counts and shares are approximate.", "A shell's centre is the mean energy of the middle 80% of its filled states, over all its element's atoms, and its marks are the means around their 10% and 90% points. Its count includes its share of the bonds, so a formally empty shell has one too.", "Energies are from the valence-band top, and states are counted down to −12 eV, or −17 for Cl 3p. A shell may have gaps between its marks, so its centre is a mean and needn't be a level. Weight in a distant band can pull a mark far out, and the centre too.", "The shares of the highest filled and the lowest empty state are means over any states that are degenerate with them. Those within 0.3 eV can differ, since a flatter band nearby can outweigh that state.", "The rest of the states lies in shells that aren't named, such as most elements' outer s, or in no orbital, as between the atoms. Most metals' empty p shells aren't projected on, so their neighbours' counts and shares take in part of that weight.", "These states are calculated without spin–orbit coupling, which would split Os 5d.", "The remaining notes are on the crystal's structure and ground state.", "With spin–orbit coupling a gap in r²SCAN is usually too narrow, so it needn't be nearer the real one than the gap without.", "The magnetic orders were compared without spin–orbit coupling, which is strong on Os, and can change which is lowest.", "r²SCAN can choose the wrong magnetic order, or give one to a crystal that really has none."], "caution": "The crystal's structure or ground state is in some doubt; see the notes after the results.", "values": {"filled_shells": {"Os 5d": {"electrons_per_atom": 5.8, "centre_eV": -4.04, "lower_mark_eV": -5.3, "upper_mark_eV": -0.7}, "Cl 3p": {"electrons_per_atom": 5.4, "centre_eV": -2.12, "lower_mark_eV": -4.7, "upper_mark_eV": -0.6}}, "shares_within_0.3_eV_of_the_valence_band_top_percent": {"Cl 3p": 94, "Os 5d": 5, "the rest": 1}, "shares_within_0.3_eV_of_the_conduction_band_bottom_percent": {"Os 5d": 61, "Cl 3p": 37, "the rest": 2}, "shares_of_the_highest_filled_state_percent": {"Cl 3p": 98, "Os 5d": 1}, "shares_of_the_lowest_empty_state_percent": {"Os 5d": 64, "Cl 3p": 33, "the rest": 2}}, "structure": {"cell": {"a": 7.433, "b": 9.917, "c": 7.502}, "sites": [["Li", "2a", 0, 0, 0], ["Li", "4k", 0.25, 0.25, 0.819], ["Os", "2d", 0, 0, 0.5], ["Cl", "4g", 0, 0.2392, 0], ["Cl", "4h", 0, 0.2309, 0.5], ["Cl", "8l", 0.2229, 0.0024, 0.7177]], "relaxed_in": "r²SCAN", "starting_structure": "a calculated one from the Alexandria database"}, "ground_state": {"method": "r²SCAN", "program": "our DFT code", "energy_above_hull_meV_per_atom": 41, "magnetic_order": "antiferromagnetic"}, "notes_on_the_results": {"notes": ["The remaining notes are on the crystal's structure and ground state.", "Without a U, the gap in r²SCAN of a compound with moments on an open d shell can be several times too narrow."]}, "run_times": {"this_property": ["Our DFT code, r²SCAN single point with density of states (24 atoms, 5×5×5 k-mesh, 10×10×10 k-mesh for the density of states, spin-polarised): 4.6 min on 16 vCPUs (Intel Xeon)."]}}